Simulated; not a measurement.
{"film": "amorphous In–Ga–Zn oxide (In:Ga:Zn = 5:1:3)", "defect": "one added H", "method": "Plane-wave PAW DFT in VASP 6.6.1, with the potentials In_d, Ga_d_GW, Zn, O and H, at 450 eV, in a periodic amorphous cell of about 72 metal atoms, made self-consistent at the one k-point (¼, ¼, ¼). Each run begins with a rough one in PBEsol, which in a charged cell gives a BRMIX warning, as it starts from neutral atoms. Every run is a single point at a structure that r²SCAN relaxed in our DFT code, in a cell that a learned potential had quenched. A defect's structure is a minimum from a search about one site. It needn't be the lowest there, nor its charge the stable one. The cell has one defect for about 100 O, and a uniform background cancels any charge. Its O are matched to the perfect film's by the least movement, which also names any vacant site, and a distance from the defect is from the nearest of that site and its H. r²SCAN and LAK are meta-GGAs, and HSE06 is a screened hybrid. A shift is a core electron's binding energy, as XPS sees it, less its element's mean in the perfect cell. An initial-state shift has no hole, and is that of the depth of r²SCAN's 1s level, for the metals too. A shift with the hole comes from the cost in total energy of taking an electron from one atom's O 1s, In 3d, Ga 2p or Zn 2p shell and out of the cell, while the valence electrons relax, without spin, and the atoms and the other core electrons are held. That cost less the 1s level's depth is set against its mean over eight O, or two atoms of that metal, drawn at random from the perfect cell, and the difference is added to the initial-state shift. A defect's cell is aligned with the perfect one on the levels of the half of the atoms that lie furthest from the defect. The atoms described are any hydroxyl's O, the nearest metal to any H on metal and, where electrons are trapped, the nearby metal or pair of metals whose spheres gain most s electrons in r²SCAN. Beside an H, those must also match the metals that hold the electrons in our DFT code. If that leaves no O or no metal, the most changed one is added, which is that within 4 Å whose 1s level the defect moves most, up or down. In, Ga and Zn count as bonded to O within 2.65, 2.35 and 2.5 Å, and to H within 2.45, 2.2 and 2.25, and H to O within 1.3.", "film's_making": "The film is modelled by 6 cubic, periodic and stoichiometric cells of 168 atoms, with no surface and no hydrogen of their own. A learned potential cooled each from a melt, at 10 K/ps from 1,900 to 700 K, at no pressure. 2 more of this film's cells were dropped for beginning to crystallise. r²SCAN relaxed the cells to zero pressure, though a cube keeps a shear stress of about 1 GPa, and aged them: it put a vacancy (neutral, and +2) or a proton at each O, or a hydride beside each metal atom, relaxed, undid that and relaxed again, and kept any form that was over 0.04 eV lower with no O–O or metal–metal bond. A wider search can still find lower ones. A sputtered or ALD film isn't made so, and its structure may differ.", "known_errors": "An initial-state shift can have the wrong sign beside a defect: in our first 450 or so defects, r²SCAN's hole added 0.4 to 1.0 eV at a hydroxyl, and took 0.3 to 1.0 eV from a metal with trapped electrons, 0.2 ± 0.1 from a hydride's metal and 0.1 ± 0.2 from an O beside a vacancy. Beside a charged defect that was alone, with no free carriers, the shifts would be roughly 0.2 eV higher for each positive charge and lower for each negative one, which can be 100% of them, and that isn't added. The few drawn atoms leave the zero of the shifts with a hole unsure by about 0.04 eV, or 8% of a shift of 0.5 eV. In five defects' cells, a cutoff of 600 eV or four k-points moved r²SCAN's shifts by at most 0.01 eV, or 2% of their mean size. Between gases, such shifts were within about 5% of those of PySCF with all electrons, though each metal had only two or three gases. No larger cell was tried, and no second code has repeated a film.", "lab_check": "Against hydroxyls' measured O 1s shifts in eight crystalline hydroxides and oxyhydroxides, r²SCAN's were 14% (0.16 eV) off on average, mostly too small, which passes our bar of 25%. LAK's and HSE06's were 12% off. In amorphous InGaZnO₄, ZnGa₂O₄ and ZnAl₂O₄, seven separations of O 1s from a metal's line, less the same in that metal's own oxide, were 92% (0.23 eV) off in r²SCAN, which misses that bar, though the sources themselves scatter by 0.1 to 0.3 eV. The shifts of metal–metal bonds in GaSe and InSe had the right sign and were 33% too small, but are too few for a test. No shift at a vacancy or a hydride was checked.", "series": "XPS shifts: added H atoms in amorphous In–Ga–Zn oxide (In:Ga:Zn = 5:1:3)", "cell": {"name": "cell 1, site 118", "atoms_with_no_defect": "In40 Ga8 Zn24 O96", "side_Å": 12.89, "film's_density_g/cm³": 6.31}, "charge": "+1", "hydrogen_is": "a hydroxyl", "atoms_within_4_Å_of_the_defect_or_described_below,_by_their_numbers_in_this_cell,_xyz_in_Å": "H 168: 0.00 0.00 0.00; O 137: -0.76 -0.60 0.08; O 102: 2.02 -0.88 -0.54; Zn 59: -0.14 -1.70 1.66; O 101: 1.16 2.14 -0.56; In 9: -1.75 -0.31 -2.07; O 125: -0.54 1.46 2.25; Ga 40: 2.41 0.88 -1.03; In 6: -2.32 0.59 1.41; O 84: -2.53 1.35 -0.58; Zn 49: 0.81 2.53 1.31; Ga 43: 1.33 -1.94 -1.83; O 96: 0.12 -1.00 -2.88; O 118: 1.66 -1.26 2.24; O 79: -0.93 1.60 -2.84; O 83: -1.94 -1.33 2.62; Zn 57: -1.42 -3.25 -0.47; In 17: 1.22 0.52 3.40; O 136: -2.64 -2.08 -1.46; O 121: 0.38 -3.44 -1.29; O 100: -0.44 -3.60 1.29; O 74: 2.48 1.90 2.30; In 35: 3.53 -1.37 0.93; O 154: 2.59 0.71 -2.84; In 24: -1.95 3.05 -1.64", "atoms": [{"line": "O 1s of atom 137", "is": "a hydroxyl's O", "neighbours_(and_how_many_O_each_metal_has)": "Zn at 2.03 Å (4 O), In at 2.36 Å (6 O), In at 2.39 Å (6 O); H at 0.969 Å", "from_the_defect_Å": 0.97, "in_the_perfect_film": "Zn at 1.86 Å (4 O), In at 2.12 Å (5 O), In at 2.20 Å (6 O), Zn at 2.28 Å (5 O)", "moved_from_there_Å": 0.49, "initial-state_shift_in_r²SCAN_eV": 0.9, "of_which_the_change_from_the_perfect_film_eV": 1.02, "shift_with_the_hole_eV": {"r²SCAN": 1.69, "LAK": 1.85, "HSE06": 1.71}}, {"line": "In 3d of atom 6", "is": "the most changed metal within 4 Å", "neighbours": "O at 2.11, 2.13, 2.15, 2.29, 2.31 and 2.36 Å; nearest metal Ga at 3.02 Å", "from_the_defect_Å": 2.77, "in_the_perfect_film": "O at 2.12, 2.17, 2.18, 2.20, 2.28 and 2.35 Å; nearest metal Ga at 3.01 Å", "moved_from_there_Å": 0.12, "initial-state_shift_in_r²SCAN_eV": 0.14, "of_which_the_change_from_the_perfect_film_eV": 0.33, "shift_with_the_hole_eV": {"r²SCAN": 0.1, "LAK": 0.11, "HSE06": 0.09}}], "other_atoms_within_4_Å": {"columns": "the atom (and its neighbours), its distance from the defect in Å, its initial-state shift in r²SCAN, and the change in that from the perfect film, in eV", "rows": ["O 102 (InGa2, was InGa2Zn) 2.27 0.54 -0.23", "Zn 59 (4 O) 2.39 0.53 -0.06", "O 101 (GaZn2) 2.49 0.84 0.16", "In 9 (6 O, was 5 O) 2.73 0.46 -0.04", "O 125 (In3Zn) 2.74 0.08 0.10", "Ga 40 (4 O) 2.76 0.20 -0.11", "O 84 (In3Zn) 2.93 0.55 0.03", "Zn 49 (4 O) 2.96 0.37 0.27", "Ga 43 (4 O) 2.98 -0.04 0.00", "O 96 (In3Ga) 3.05 0.57 0.06", "O 118 (In3Zn) 3.06 0.13 0.02", "O 79 (In4) 3.39 0.27 -0.13", "O 83 (In2GaZn) 3.52 0.25 0.37", "Zn 57 (4 O, was 5 O) 3.58 -0.07 0.11", "In 17 (6 O) 3.65 -0.35 0.20", "O 136 (In2Zn2) 3.66 0.04 0.20", "O 121 (In2GaZn) 3.69 0.18 0.16", "O 100 (In2Zn2) 3.85 0.49 0.30", "O 74 (In2Zn2) 3.88 0.35 0.11", "In 35 (6 O) 3.90 0.21 0.01", "O 154 (InGa2) 3.90 0.47 -0.06", "In 24 (5 O) 3.98 0.86 -0.08"]}, "initial-state_shifts_in_r²SCAN_of_the_cell's_95_O_other_than_a_hydroxyl's": {"mean_change_from_the_perfect_film_of_the_13_within_4_Å_eV": 0.08, "greatest_eV": {"here": 1.24, "at_the_same_sites_in_the_perfect_film": 1.18}, "number_over_+0.8_eV": {"here": 3, "at_the_same_sites_in_the_perfect_film": 2}}, "rough_addition_to_the_shifts_beside_the_defect_if_it_were_alone,_with_no_background_or_free_carriers,_as_a_point_charge_in_the_film's_calculated_static_permittivity_eV": 0.18, "mean_seconds_for_one_hole_on_16_vCPUs,_with_the_last_two_starting_from_r²SCAN's_orbitals": {"the start in PBEsol": 202, "r²SCAN": 334, "LAK": 412, "HSE06": 2194}, "run_times": ["r²SCAN ground state, with core levels and field gradients, in VASP, 2 runs (168 to 169 atoms): 683 to 720 s each on 16 vCPUs (Intel Xeon).", "single points with a core hole in r²SCAN, then LAK, then HSE06, in VASP, 2 runs (169 atoms): 2,633 to 3,652 s each on 16 vCPUs (AMD EPYC).", "LAK ground state, with core levels and field gradients, in VASP (169 atoms): 938 s on 16 vCPUs (AMD EPYC).", "HSE06 ground state, with core levels and field gradients, in VASP (169 atoms): 2,252 s on 16 vCPUs (AMD EPYC)."]}